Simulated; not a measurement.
{"material": "Hg₀.₃₇₅Zn₀.₆₂₅S/In₀.₃₇₅Ga₀.₆₂₅P on Ge(110)", "family": "junctions between semiconductors of different families", "design": {"substrate": "Ge", "face": "110", "first": "Hg0.375Zn0.625S", "second": "In0.375Ga0.625P"}, "junction": "Hg₀.₃₇₅Zn₀.₆₂₅S/In₀.₃₇₅Ga₀.₆₂₅P on Ge(110)", "substrate": "Ge", "face": "110", "method": "VASP. Each layer is strained to the substrate's lattice and relaxed in r²SCAN+rVV10. Its band edges are HSE06's, plus the shift that spin–orbit coupling gives the valence edge in r²SCAN. A superlattice of the two, relaxed in r²SCAN, lines them up. An alloy's conduction edge is the centre of its lowest unfolded valley. Its valence edge comes from the centre of its cell's three top levels, split again by the standard three-band formula, with its parents' calculated splitting under this strain and the cell's own strength of spin–orbit coupling.", "check_against_measurements": {"summary": "Against 14 measured junctions between families, the barrier for holes missed by 0.38 eV on average and by up to 0.75. Ten have germanium or its tin alloy as one side, six of them from one laboratory, and all ten steps came out too large in size. Only two join a III–V to a II–VI, and both came out about 0.2 eV too small. The other two, with silicon and copper chloride, came out 0.6 eV too small, and silicon-rich layers were left out of these rules after that was seen. Ten were measured on (001), where the offset depends on the interface's make-up, and all were calculated on (110). Barriers for electrons missed by 0.34 on average, their changes were no better than predicting none, and the gaps weren't scored.", "properties": {"barrier for holes": {"bar": "missed, with values 0.38 eV off on average against a bar of 0.34, though its error in a change is 0.17 where predicting no change has 0.49", "least_change_taken_as_resolved": "0.65 eV"}}, "failed": {"barrier for electrons": "an error in a change of 0.34 eV, against a bar of 0.17 and 0.33 for predicting no change"}}, "limits": "The atoms are at rest and the interfaces abrupt. Each layer is taken as coherent and uniform, whether or not it could be grown so. This method's gaps are mostly too small, by up to about 0.3 eV in cubic III–V compounds, 0.5 in cubic II–VI ones and 0.9 in ZnO, so it can close a narrow gap that is really open. Real interfaces between families mix and dope each other, which is left out. Against the centre of the top levels in cells of 256 atoms, in r²SCAN without spin–orbit coupling, an alloy's valence edge was mostly within 0.04 eV, but up to 0.12 too low in alloys of very unlike anions, whose highest, partly localised level lay up to 0.18 above it. The small cell also mixes the valleys, so the conduction edge can lie 0.3 eV above the cell's lowest level, and is then uncertain by about 0.1.", "definition": "A barrier is the step in energy that a carrier meets in passing from the first layer into the second, as the mean of the superlattice's two interfaces. For electrons it is the second layer's conduction edge less the first's, and for holes the first layer's valence edge less the second's.", "barriers_eV": {"HSE06": {"electrons": 0.759, "holes": -0.613}, "HSE06 with spin–orbit coupling": {"electrons": 0.759, "holes": -0.616}}, "alignment_as_calculated": "of type II, with electrons in the first layer and holes in the second, whose edges lie 1.18 eV apart, though its smaller barrier is near enough to zero for the method's error to change the type", "first_layer": {"material": "Hg0.375Zn0.625S", "cell": "one special quasirandom structure of 32 atoms", "unstrained_a_by_Vegards_law_A": 5.573, "mean_strain_in_plane_percent": 1.38, "strain_along_growth_axis_percent": -1.67, "mean_tensile_stress_in_plane_GPa": 1.6, "mean_bond_lengths_A": {"Hg–S": 2.551, "Zn–S": 2.354}, "band_gap_eV": {"HSE06": 1.806, "HSE06 with spin–orbit coupling": 1.799}, "HSE06_valleys_above_conduction_edge_eV": {"Γ": [0.0], "L": [1.43, 1.43, 1.66, 1.62], "X": [2.26, 2.26, 2.2], "Δ": [2.34, 2.34, 2.29]}, "splitting_of_top_two_valence_bands_from_its_parents_under_this_strain_eV": 0.092, "small_cells_own_highest_level_above_the_valence_edge_eV": 0.083, "structure_before_relaxing": {"cell_A": [[7.99, 0.0, 0.0], [0.0, 11.3, 0.0], [0.0, 0.0, 7.817]], "symbols": ["Hg", "S", "Hg", "S", "Zn", "S", "Hg", "S", "Hg", "S", "Zn", "S", "Hg", "S", "Zn", "S", "Zn", "S", "Zn", "S", "Zn", "S", "Zn", "S", "Hg", "S", "Zn", "S", "Zn", "S", "Zn", "S"], "positions_A": [[0.0, 0.0, 0.977], [0.0, 1.412, 2.931], [1.998, 2.825, 2.931], [1.998, 4.238, 0.977], [0.0, 0.0, 4.885], [0.0, 1.412, 6.84], [1.998, 2.825, 6.84], [1.998, 4.238, 4.885], [0.0, 5.65, 0.977], [0.0, 7.062, 2.931], [1.998, 8.475, 2.931], [1.998, 9.888, 0.977], [0.0, 5.65, 4.885], [0.0, 7.062, 6.84], [1.998, 8.475, 6.84], [1.998, 9.888, 4.885], [3.995, 0.0, 0.977], [3.995, 1.412, 2.931], [5.993, 2.825, 2.931], [5.993, 4.238, 0.977], [3.995, 0.0, 4.885], [3.995, 1.412, 6.84], [5.993, 2.825, 6.84], [5.993, 4.238, 4.885], [3.995, 5.65, 0.977], [3.995, 7.062, 2.931], [5.993, 8.475, 2.931], [5.993, 9.888, 0.977], [3.995, 5.65, 4.885], [3.995, 7.062, 6.84], [5.993, 8.475, 6.84], [5.993, 9.888, 4.885]]}, "structure_after_relaxing": {"cell_A": [[7.99, 0.0, 0.0], [0.0, 11.3, 0.0], [0.0, 0.0, 7.75]], "symbols": ["Hg", "S", "Hg", "S", "Zn", "S", "Hg", "S", "Hg", "S", "Zn", "S", "Hg", "S", "Zn", "S", "Zn", "S", "Zn", "S", "Zn", "S", "Zn", "S", "Hg", "S", "Zn", "S", "Zn", "S", "Zn", "S"], "positions_A": [[-0.013, -0.116, 0.969], [-0.126, 1.391, 3.035], [2.06, 2.683, 2.956], [1.988, 4.256, 0.969], [-0.035, -0.074, 4.844], [-0.126, 1.391, 6.652], [2.06, 2.683, 6.731], [2.121, 4.412, 4.844], [-0.088, 5.702, 0.969], [-0.003, 7.356, 2.917], [2.034, 8.544, 2.95], [2.148, 9.826, 0.969], [-0.097, 5.645, 4.844], [-0.003, 7.356, 6.77], [2.034, 8.544, 6.737], [1.998, 9.973, 4.844], [4.04, -0.083, 0.969], [4.137, 1.237, 2.91], [5.954, 2.746, 2.94], [5.97, 4.02, 0.969], [4.032, -0.097, 4.844], [4.137, 1.237, 6.777], [5.954, 2.746, 6.747], [5.821, 4.163, 4.844], [4.039, 5.744, 0.969], [4.015, 7.222, 3.043], [5.968, 8.536, 2.949], [5.858, 9.767, 0.969], [4.023, 5.725, 4.844], [4.015, 7.222, 6.644], [5.968, 8.536, 6.738], [5.999, 9.91, 4.844]]}}, "second_layer": {"material": "In0.375Ga0.625P", "cell": "one special quasirandom structure of 32 atoms", "unstrained_a_by_Vegards_law_A": 5.604, "mean_strain_in_plane_percent": 0.82, "strain_along_growth_axis_percent": -0.6, "mean_tensile_stress_in_plane_GPa": 1.3, "mean_bond_lengths_A": {"Ga–P": 2.383, "In–P": 2.528}, "band_gap_eV": {"HSE06": 1.953, "HSE06 with spin–orbit coupling": 1.941}, "HSE06_valleys_above_conduction_edge_eV": {"Γ": [0.0], "L": [0.18, 0.18, 0.31, 0.31], "X": [0.28, 0.28, 0.21], "Δ": [0.28, 0.28, 0.23]}, "splitting_of_top_two_valence_bands_from_its_parents_under_this_strain_eV": 0.071, "small_cells_own_highest_level_above_the_valence_edge_eV": 0.045, "structure_before_relaxing": {"cell_A": [[7.99, 0.0, 0.0], [0.0, 11.3, 0.0], [0.0, 0.0, 7.886]], "symbols": ["In", "P", "In", "P", "Ga", "P", "In", "P", "In", "P", "Ga", "P", "In", "P", "Ga", "P", "Ga", "P", "Ga", "P", "Ga", "P", "Ga", "P", "In", "P", "Ga", "P", "Ga", "P", "Ga", "P"], "positions_A": [[0.0, 0.0, 0.986], [0.0, 1.412, 2.957], [1.998, 2.825, 2.957], [1.998, 4.238, 0.986], [0.0, 0.0, 4.929], [0.0, 1.412, 6.901], [1.998, 2.825, 6.901], [1.998, 4.238, 4.929], [0.0, 5.65, 0.986], [0.0, 7.062, 2.957], [1.998, 8.475, 2.957], [1.998, 9.888, 0.986], [0.0, 5.65, 4.929], [0.0, 7.062, 6.901], [1.998, 8.475, 6.901], [1.998, 9.888, 4.929], [3.995, 0.0, 0.986], [3.995, 1.412, 2.957], [5.993, 2.825, 2.957], [5.993, 4.238, 0.986], [3.995, 0.0, 4.929], [3.995, 1.412, 6.901], [5.993, 2.825, 6.901], [5.993, 4.238, 4.929], [3.995, 5.65, 0.986], [3.995, 7.062, 2.957], [5.993, 8.475, 2.957], [5.993, 9.888, 0.986], [3.995, 5.65, 4.929], [3.995, 7.062, 6.901], [5.993, 8.475, 6.901], [5.993, 9.888, 4.929]]}, "structure_after_relaxing": {"cell_A": [[7.99, 0.0, 0.0], [0.0, 11.3, 0.0], [0.0, 0.0, 7.878]], "symbols": ["In", "P", "In", "P", "Ga", "P", "In", "P", "In", "P", "Ga", "P", "In", "P", "Ga", "P", "Ga", "P", "Ga", "P", "Ga", "P", "Ga", "P", "In", "P", "Ga", "P", "Ga", "P", "Ga", "P"], "positions_A": [[-0.027, -0.058, 0.985], [-0.096, 1.392, 3.061], [2.031, 2.764, 2.994], [1.99, 4.245, 0.985], [-0.038, -0.044, 4.923], [-0.096, 1.392, 6.786], [2.031, 2.764, 6.853], [2.104, 4.366, 4.923], [-0.05, 5.695, 0.985], [-0.008, 7.272, 2.954], [2.037, 8.53, 2.987], [2.109, 9.838, 0.985], [-0.042, 5.698, 4.923], [-0.008, 7.272, 6.893], [2.037, 8.53, 6.859], [1.999, 9.944, 4.923], [4.035, -0.068, 0.985], [4.086, 1.278, 2.955], [5.952, 2.755, 2.988], [5.987, 4.058, 0.985], [4.03, -0.057, 4.923], [4.086, 1.278, 6.892], [5.952, 2.755, 6.859], [5.88, 4.178, 4.923], [4.035, 5.689, 0.985], [4.015, 7.155, 3.057], [5.964, 8.521, 2.987], [5.89, 9.787, 0.985], [4.032, 5.701, 4.923], [4.015, 7.155, 6.79], [5.964, 8.521, 6.86], [5.992, 9.893, 4.923]]}}, "superlattice_before_relaxing": {"cell_A": [[7.99, 0.0, 0.0], [0.0, 11.3, 0.0], [0.0, 0.0, 31.254]], "symbols": ["Hg", "S", "Hg", "S", "Zn", "S", "Hg", "S", "Hg", "S", "Zn", "S", "Hg", "S", "Zn", "S", "Zn", "S", "Zn", "S", "Zn", "S", "Zn", "S", "Hg", "S", "Zn", "S", "Zn", "S", "Zn", "S", "Hg", "S", "Hg", "S", "Zn", "S", "Hg", "S", "Hg", "S", "Zn", "S", "Hg", "S", "Zn", "S", "Zn", "S", "Zn", "S", "Zn", "S", "Zn", "S", "Hg", "S", "Zn", "S", "Zn", "S", "Zn", "S", "In", "P", "In", "P", "Ga", "P", "In", "P", "In", "P", "Ga", "P", "In", "P", "Ga", "P", "Ga", "P", "Ga", "P", "Ga", "P", "Ga", "P", "In", "P", "Ga", "P", "Ga", "P", "Ga", "P", "In", "P", "In", "P", "Ga", "P", "In", "P", "In", "P", "Ga", "P", "In", "P", "Ga", "P", "Ga", "P", "Ga", "P", "Ga", "P", "Ga", "P", "In", "P", "Ga", "P", "Ga", "P", "Ga", "P"], "positions_A": [[7.977, 11.184, 0.969], [7.865, 1.391, 3.035], [2.06, 2.683, 2.956], [1.988, 4.256, 0.969], [7.956, 11.226, 4.844], [7.865, 1.391, 6.652], [2.06, 2.683, 6.731], [2.121, 4.412, 4.844], [7.902, 5.702, 0.969], [7.987, 7.356, 2.917], [2.034, 8.544, 2.95], [2.148, 9.826, 0.969], [7.893, 5.645, 4.844], [7.987, 7.356, 6.77], [2.034, 8.544, 6.737], [1.998, 9.973, 4.844], [4.04, 11.217, 0.969], [4.137, 1.237, 2.91], [5.954, 2.746, 2.94], [5.97, 4.02, 0.969], [4.032, 11.203, 4.844], [4.137, 1.237, 6.777], [5.954, 2.746, 6.747], [5.821, 4.163, 4.844], [4.039, 5.744, 0.969], [4.015, 7.222, 3.043], [5.968, 8.536, 2.949], [5.858, 9.767, 0.969], [4.023, 5.725, 4.844], [4.015, 7.222, 6.644], [5.968, 8.536, 6.738], [5.999, 9.91, 4.844], [7.977, 11.184, 8.718], [7.865, 1.391, 10.785], [2.06, 2.683, 10.706], [1.988, 4.256, 8.718], [7.956, 11.226, 12.593], [7.865, 1.391, 14.402], [2.06, 2.683, 14.48], [2.121, 4.412, 12.593], [7.902, 5.702, 8.718], [7.987, 7.356, 10.667], [2.034, 8.544, 10.7], [2.148, 9.826, 8.718], [7.893, 5.645, 12.593], [7.987, 7.356, 14.52], [2.034, 8.544, 14.487], [1.998, 9.973, 12.593], [4.04, 11.217, 8.719], [4.137, 1.237, 10.66], [5.954, 2.746, 10.69], [5.97, 4.02, 8.718], [4.032, 11.203, 12.594], [4.137, 1.237, 14.527], [5.954, 2.746, 14.497], [5.821, 4.163, 12.593], [4.039, 5.744, 8.718], [4.015, 7.222, 10.792], [5.968, 8.536, 10.699], [5.858, 9.767, 8.718], [4.023, 5.725, 12.593], [4.015, 7.222, 14.394], [5.968, 8.536, 14.488], [5.999, 9.91, 12.593], [7.963, 11.242, 16.484], [7.894, 1.392, 18.56], [2.031, 2.764, 18.493], [1.99, 4.245, 16.484], [7.953, 11.256, 20.423], [7.894, 1.392, 22.286], [2.031, 2.764, 22.352], [2.104, 4.366, 20.423], [7.941, 5.695, 16.484], [7.982, 7.272, 18.454], [2.037, 8.53, 18.487], [2.109, 9.838, 16.484], [7.948, 5.698, 20.423], [7.982, 7.272, 22.392], [2.037, 8.53, 22.359], [1.999, 9.944, 20.423], [4.035, 11.232, 16.484], [4.086, 1.278, 18.454], [5.952, 2.755, 18.488], [5.987, 4.058, 16.484], [4.03, 11.243, 20.423], [4.086, 1.278, 22.392], [5.952, 2.755, 22.358], [5.88, 4.178, 20.423], [4.035, 5.689, 16.484], [4.015, 7.155, 18.557], [5.964, 8.521, 18.487], [5.89, 9.787, 16.484], [4.032, 5.701, 20.423], [4.015, 7.155, 22.289], [5.964, 8.521, 22.359], [5.992, 9.893, 20.423], [7.963, 11.242, 24.362], [7.894, 1.392, 26.438], [2.031, 2.764, 26.371], [1.99, 4.245, 24.362], [7.953, 11.256, 28.3], [7.894, 1.392, 30.163], [2.031, 2.764, 30.23], [2.104, 4.366, 28.3], [7.941, 5.695, 24.362], [7.982, 7.272, 26.331], [2.037, 8.53, 26.364], [2.109, 9.838, 24.362], [7.948, 5.698, 28.3], [7.982, 7.272, 30.27], [2.037, 8.53, 30.236], [1.999, 9.944, 28.3], [4.035, 11.232, 24.362], [4.086, 1.278, 26.332], [5.952, 2.755, 26.365], [5.987, 4.058, 24.362], [4.03, 11.243, 28.3], [4.086, 1.278, 30.269], [5.952, 2.755, 30.235], [5.88, 4.178, 28.3], [4.035, 5.689, 24.362], [4.015, 7.155, 26.434], [5.964, 8.521, 26.364], [5.89, 9.787, 24.362], [4.032, 5.701, 28.3], [4.015, 7.155, 30.167], [5.964, 8.521, 30.236], [5.992, 9.893, 28.3]]}, "superlattice_after_relaxing": {"cell_A": [[7.99, 0.0, 0.0], [0.0, 11.3, 0.0], [0.0, 0.0, 31.254]], "symbols": ["Hg", "S", "Hg", "S", "Zn", "S", "Hg", "S", "Hg", "S", "Zn", "S", "Hg", "S", "Zn", "S", "Zn", "S", "Zn", "S", "Zn", "S", "Zn", "S", "Hg", "S", "Zn", "S", "Zn", "S", "Zn", "S", "Hg", "S", "Hg", "S", "Zn", "S", "Hg", "S", "Hg", "S", "Zn", "S", "Hg", "S", "Zn", "S", "Zn", "S", "Zn", "S", "Zn", "S", "Zn", "S", "Hg", "S", "Zn", "S", "Zn", "S", "Zn", "S", "In", "P", "In", "P", "Ga", "P", "In", "P", "In", "P", "Ga", "P", "In", "P", "Ga", "P", "Ga", "P", "Ga", "P", "Ga", "P", "Ga", "P", "In", "P", "Ga", "P", "Ga", "P", "Ga", "P", "In", "P", "In", "P", "Ga", "P", "In", "P", "In", "P", "Ga", "P", "In", "P", "Ga", "P", "Ga", "P", "Ga", "P", "Ga", "P", "Ga", "P", "In", "P", "Ga", "P", "Ga", "P", "Ga", "P"], "positions_A": [[7.966, 11.328, 0.797], [7.845, 1.263, 3.06], [2.04, 2.534, 3.017], [1.985, 4.195, 1.069], [7.943, 11.1, 4.856], [7.854, 1.273, 6.662], [2.047, 2.57, 6.739], [2.117, 4.301, 4.858], [7.907, 5.738, 0.804], [7.984, 7.242, 2.935], [2.026, 8.423, 2.972], [2.118, 9.777, 0.981], [7.888, 5.531, 4.84], [7.983, 7.243, 6.775], [2.031, 8.431, 6.738], [1.995, 9.864, 4.85], [4.032, 11.196, 0.908], [4.134, 1.124, 2.924], [5.949, 2.633, 2.948], [5.967, 3.975, 0.995], [4.03, 11.093, 4.853], [4.129, 1.127, 6.785], [5.948, 2.635, 6.745], [5.813, 4.054, 4.845], [4.017, 5.796, 0.819], [4.009, 7.114, 3.048], [5.968, 8.414, 2.954], [5.877, 9.732, 0.979], [4.02, 5.621, 4.839], [4.009, 7.104, 6.654], [5.963, 8.415, 6.739], [5.987, 9.792, 4.848], [7.966, 11.069, 8.726], [7.855, 1.279, 10.793], [2.056, 2.552, 10.694], [1.971, 4.143, 8.723], [7.954, 11.124, 12.599], [7.879, 1.318, 14.406], [2.049, 2.76, 14.65], [2.133, 4.29, 12.558], [7.889, 5.599, 8.721], [7.986, 7.255, 10.674], [2.035, 8.444, 10.703], [2.141, 9.714, 8.72], [7.912, 5.509, 12.555], [7.984, 7.255, 14.499], [2.038, 8.529, 14.55], [1.997, 9.87, 12.592], [4.034, 11.1, 8.717], [4.137, 1.121, 10.662], [5.946, 2.638, 10.681], [5.96, 3.913, 8.715], [4.028, 11.105, 12.602], [4.113, 1.188, 14.53], [5.958, 2.72, 14.545], [5.819, 4.06, 12.575], [4.017, 5.63, 8.73], [4.013, 7.121, 10.802], [5.966, 8.43, 10.705], [5.85, 9.649, 8.72], [4.02, 5.62, 12.586], [4.017, 7.126, 14.415], [5.964, 8.508, 14.549], [5.994, 9.808, 12.599], [7.969, 11.25, 16.532], [7.899, 1.492, 18.54], [2.037, 2.864, 18.497], [1.989, 4.349, 16.491], [7.962, 11.357, 20.41], [7.9, 1.493, 22.273], [2.037, 2.862, 22.369], [2.114, 4.46, 20.437], [7.916, 5.744, 16.51], [7.988, 7.363, 18.441], [2.042, 8.626, 18.49], [2.115, 9.882, 16.482], [7.955, 5.786, 20.412], [7.99, 7.368, 22.379], [2.043, 8.628, 22.36], [2.005, 10.037, 20.428], [4.043, 11.236, 16.542], [4.093, 1.378, 18.443], [5.958, 2.862, 18.483], [5.991, 4.105, 16.458], [4.036, 11.339, 20.415], [4.091, 1.374, 22.387], [5.956, 2.852, 22.361], [5.887, 4.272, 20.429], [4.06, 5.727, 16.529], [4.025, 7.253, 18.553], [5.975, 8.623, 18.499], [5.898, 9.822, 16.483], [4.041, 5.797, 20.419], [4.024, 7.258, 22.28], [5.976, 8.623, 22.364], [6.001, 9.994, 20.432], [7.972, 11.343, 24.345], [7.899, 1.496, 26.415], [2.034, 2.873, 26.398], [1.994, 4.345, 24.38], [7.959, 11.36, 28.271], [7.909, 1.506, 30.113], [2.068, 2.833, 30.255], [2.111, 4.467, 28.346], [7.943, 5.793, 24.348], [7.987, 7.366, 26.319], [2.04, 8.625, 26.362], [2.114, 9.936, 24.363], [7.949, 5.787, 28.285], [7.982, 7.371, 30.24], [2.031, 8.596, 30.199], [2.003, 10.048, 28.297], [4.041, 11.33, 24.356], [4.086, 1.382, 26.321], [5.953, 2.856, 26.37], [5.989, 4.157, 24.365], [4.029, 11.362, 28.293], [4.086, 1.323, 30.287], [5.93, 2.79, 30.218], [5.88, 4.274, 28.318], [4.039, 5.788, 24.345], [4.022, 7.255, 26.413], [5.973, 8.621, 26.365], [5.899, 9.889, 24.366], [4.037, 5.8, 28.272], [4.018, 7.26, 30.119], [5.973, 8.596, 30.2], [5.993, 10.007, 28.298]]}, "run_times": ["r²SCAN+rVV10 relaxation of a strained layer in VASP, 2 runs (32 atoms): 1,313 to 2,779 s each on 16 vCPUs (AMD EPYC, Intel Xeon).", "r²SCAN and HSE06 levels of a strained layer in VASP, 2 runs (32 atoms): 1,526 to 2,221 s each on 16 vCPUs (AMD EPYC, Intel Xeon).", "r²SCAN levels of a strained layer, without and with spin–orbit coupling, in VASP, 2 runs (32 atoms): 766 to 841 s each on 16 vCPUs (AMD EPYC, Intel Xeon).", "r²SCAN relaxation of the superlattice in VASP (128 atoms): 4,006 s on 60 vCPUs (Intel Xeon)."]}